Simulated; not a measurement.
{"formula": "La2MgPt3Al4", "space_group": "P-4m2", "property": "plasma frequency and Fermi velocity", "method": {"name": "r²SCAN", "program": "The DFT code and BoltzTraP2 26.3.1", "known_error": "In our tests on 28 metals, its plasma frequencies missed the measured ones by 13% in the median and were mostly too high, most of all in the magnets Fe and FeSn, at 1.7 and 2.6 times the measured."}, "notes": ["BoltzTraP2 interpolated the bands from 252 irreducible k-points. The sums over the Fermi surface are at 300 K, without spin–orbit coupling. The plasma frequency is Drude's, unscreened. All electrons are taken to have one mean free path λ, which isn't calculated. Correlations that make electrons heavier are left out."], "structure": {"cell": {"a": 4.318, "c": 10.861}, "sites": [["La", "2g", 0, 0.5, 0.2601], ["Mg", "1a", 0, 0, 0], ["Pt", "1b", 0.5, 0.5, 0], ["Pt", "2g", 0, 0.5, 0.6258], ["Al", "1c", 0.5, 0.5, 0.5], ["Al", "1d", 0, 0, 0.5], ["Al", "2g", 0, 0.5, 0.8563]], "relaxed_in": "r²SCAN", "starting_structure": "a calculated one from the Alexandria database"}, "values": {"plasma_frequency_eV": 3.99, "rms_fermi_velocity_1e5_m_per_s": 4.39, "resistivity_times_mean_free_path_1e-16_ohm_m2": 14.7, "lowest_plasma_frequency_eV": 2.21, "highest_plasma_frequency_eV": 4.63, "resistivity_times_mean_free_path_along_best_axis_1e-16_ohm_m2": 11.0, "resistivity_times_mean_free_path_along_worst_axis_1e-16_ohm_m2": 45.0}, "ground_state": {"method": "r²SCAN", "program": "dft", "energy_above_hull_meV_per_atom": 54, "magnetic_order": "none"}, "notes_on_the_results": {"notes": ["The plasma frequency is 4.63 eV in the ab plane and 2.21 along c, with a root mean square of 3.99. On their own k-mesh, these sums have 0.64 states per eV and atom at the Fermi level.", "The resistivity times λ is 11.0 × 10⁻¹⁶ Ω m² in the ab plane and 45.0 along c, with a harmonic mean of 14.7."]}, "run_times": {"this_property": ["r²SCAN single point with band energies (10 atoms, 256 k-points, bands at 50 k-points): 21 s on 4 vCPUs (AMD EPYC).", "r²SCAN single point with band energies, 4 runs (10 atoms, 256 k-points): from 12 s (bands at 105 k-points) to 25 s (bands at 320 k-points) on 16 vCPUs (AMD EPYC), summing to 72 s.", "BoltzTraP2, band interpolation and Boltzmann transport, 3 runs (10 atoms, 9 bands): from 3 s (105 irreducible k-points) to 4 s (252 irreducible k-points) on 4 vCPUs (AMD EPYC), summing to 11 s.", "Together these used 21 vCPU-minutes."]}}